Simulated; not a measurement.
{"formula": "Hf2Co3Si4", "space_group": "Pbcn", "property": "Bader charges", "method": {"name": "r²SCAN, with Bader's analysis of the density", "program": "our DFT code", "known_error": "In our tests on over 100 crystals, our DFT code's and VASP's mean charges of an element differed by 0.01 e in the median, and by about 0.3 e at most, in perchlorates, where our DFT code's match a calculation with all the electrons."}, "notes": ["Sites are numbered by element in the order of the structure's list, and are given only where an element's atoms differ by 0.05 e or more.", "A Bader charge is not an oxidation state: in a salt it's usually smaller, and in an alloy it also counts how the atoms share the space.", "Our own script averages the atoms' charges, and gives any maximum of the density on a bond between two like atoms of a non-metal or metalloid to those atoms.", "Electrons between the atoms, as in an electride, count as an atom's unless the density has a maximum there.", "The values leave out spin–orbit coupling."], "structure": {"cell": {"a": 6.681, "b": 5.158, "c": 13.584}, "sites": [["Hf", "8d", 0.1015, 0.23, 0.1456], ["Co", "4c", 0, 0.7237, 0.25], ["Co", "8d", 0.2227, 0.0066, 0.4818], ["Si", "8d", 0.0178, 0.2846, 0.5685], ["Si", "8d", 0.2463, 0.0208, 0.8133]], "relaxed_in": "r²SCAN", "starting_structure": "a calculated one from the Materials Project"}, "values": {"mean_charges_e": {"Hf": 1.6, "Co": -0.78, "Si": -0.21}, "charges_of_unlike_sites_e": {"Co1": -0.9, "Co2": -0.73, "Si1": -0.08, "Si2": -0.34}, "mean_basin_volumes_Å3": {"Hf": 12.7, "Co": 12.7, "Si": 13.4}}, "ground_state": {"method": "r²SCAN", "program": "our DFT code", "energy_above_hull_meV_per_atom": 0, "magnetic_order": "none"}, "notes_on_the_results": {"notes": ["The remaining notes are on the crystal's structure and ground state.", "An estimate puts this formula's other structure higher. It rests on a stored DFT result in our DFT code's r²SCAN."]}, "run_times": {"this_property": ["Our DFT code, r²SCAN single point with Bader charges (36 atoms, 192 k-points): 77 s on 16 vCPUs (AMD EPYC)."]}}